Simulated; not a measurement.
{"formula": "TiCoNiSi", "space_group": "F-43m", "property": "orbital make-up of the electronic states", "method": {"name": "r²SCAN, with Löwdin's projections of the states", "program": "our DFT code", "known_error": "In our tests on 61 crystals, our DFT code and VASP agreed within 0.05 eV on a centre and 1 point on a share nine times in ten, but another choice of orbitals often changes a share by 10 to 60% of itself, and typically moves a centre by 0.1 eV, or by 0.3 for an early metal's d and 0.7 for a metal's p."}, "notes": ["Our DFT code projects the states on free atoms' orbitals, made orthogonal by Löwdin's method, and our own script averages over energy, so counts and shares are approximate.", "A shell's centre is the mean energy of the middle 80% of its filled states, over all its element's atoms, and its marks are the means around their 10% and 90% points. Its count includes its share of the bonds, so a formally empty shell has one too.", "Energies are from the Fermi level, and states are counted down to −12 eV, or −17 for Ti 3d and Si 3p. A shell may have gaps between its marks, so its centre is a mean and needn't be a level. Weight in a distant band can pull a mark far out, and the centre too.", "Densities of states are of both spins, and are converged to about 5%, except beside narrow peaks and in dips. Those at the Fermi level are averaged over about 0.1 eV, so beside a steep edge they take in its tail.", "The rest of the states lies in shells that aren't named, such as most elements' outer s, or in no orbital, as between the atoms. Most metals' empty p shells aren't projected on, so their neighbours' counts and shares take in part of that weight.", "The remaining notes are on the crystal's structure and ground state.", "r²SCAN puts the magnetic metals Cr, Fe and Co too low in energy beside many of their compounds, so one that has been made can seem unstable, most of all where that element is among its competing phases.", "r²SCAN can give a metal moments that are too large, or that the real one lacks, and can choose the wrong order."], "caution": "The crystal's structure or ground state is in some doubt; see the notes after the results.", "structure": {"cell": {"a": 5.741}, "sites": [["Ti", "4a", 0, 0, 0], ["Co", "4c", 0.25, 0.25, 0.25], ["Ni", "4d", 0.75, 0.75, 0.75], ["Si", "4b", 0.5, 0.5, 0.5]], "relaxed_in": "r²SCAN", "starting_structure": "a calculated one from the Open Quantum Materials Database"}, "values": {"filled_shells": {"Ti 3d": {"electrons_per_atom": 3.0, "centre_eV": -2.98, "lower_mark_eV": -6.1, "upper_mark_eV": -0.6}, "Co 3d": {"electrons_per_atom": 7.9, "centre_eV": -2.7, "lower_mark_eV": -4.6, "upper_mark_eV": -1.2}, "Ni 3d": {"electrons_per_atom": 8.9, "centre_eV": -2.82, "lower_mark_eV": -4.4, "upper_mark_eV": -1.2}, "Si 3p": {"electrons_per_atom": 3.3, "centre_eV": -4.78, "lower_mark_eV": -6.7, "upper_mark_eV": -1.7}}, "states_at_the_fermi_level_per_eV_per_atom": 0.4, "mean_states_per_eV_per_atom_in_ranges_from_the_fermi_level": {"−1.5 to 0 eV": 0.51, "−0.3 to 0 eV": 0.56, "0 to 0.3 eV": 0.53, "0 to 1.5 eV": 0.76}, "shares_at_the_fermi_level_percent": {"Ni 3d": 31, "Ti 3d": 31, "Co 3d": 24, "Si 3p": 7, "the rest": 6}, "states_at_the_fermi_level_per_eV_per_atom_of_its_element": {"Ti 3d": 0.49, "Co 3d": 0.38, "Ni 3d": 0.5, "Si 3p": 0.11}}, "ground_state": {"method": "r²SCAN", "program": "our DFT code", "energy_above_hull_meV_per_atom": 116, "magnetic_order": "antiferromagnetic"}, "notes_on_the_results": {"notes": ["Within 1.5 eV of the Fermi level the density of states, per eV and atom and averaged over about 0.1 eV, is highest (1.54) at the upper end of that range. Within 1.5 eV of the Fermi level it is lowest (0.072) at −1.35 eV.", "The remaining notes are on the crystal's structure and ground state.", "In its magnetic order, a distortion strains the crystal by up to 0.7% and shifts atoms by up to 0.04 Å, which is averaged out in the structure that is given."]}, "run_times": {"this_property": ["Our DFT code, r²SCAN single point with density of states (8 atoms, 10×10×10 k-mesh, 19×19×19 k-mesh for the density of states, spin-polarised): 84 s on 16 vCPUs (AMD EPYC)."]}}